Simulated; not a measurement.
{"formula": "Zr3WFe8", "space_group": "R3m", "property": "magnetocrystalline anisotropy and orbital moments", "method": {"name": "r²SCAN with spin–orbit coupling, in the projected form, by second variation, summed by tetrahedra, without the spins' canting", "program": "dft", "known_error": "On 20 ferromagnetic metals in our tests, given their measured structures and orders, it had the measured easy direction for 16 and the anisotropy constant within a factor of two for 10, but another order can reverse its sign. r²SCAN has no unique form for spins that can tilt. On 60 random magnets with small cells, in the DFT code but with smearing, older PAW data and coarser k-meshes, the spin–orbit part in its multicollinear form, which we trust less, differed from the projected form's by a median of 21%, and had the other sign for 6."}, "notes": ["With so heavy an element, second variation can be a third off a self-consistent result.", "The anisotropy is for 0 K, and includes the dipolar energy. We haven't tested the orbital moments against measurements.", "An element's sites are numbered as they come in the structure.", "The remaining notes are on the crystal's structure and ground state.", "r²SCAN puts the magnetic metals Cr, Fe and Co too low in energy beside many of their compounds, so one that has been made can seem unstable, most of all where that element is among its competing phases.", "r²SCAN can give a metal moments that are too large, or that the real one lacks, and can choose the wrong order."], "values": {"anisotropy_constant_MJ_per_m3": -3.03, "anisotropy_energy_meV_per_magnetic_atom": -0.41, "easy_plane_at_right_angles_to": "c", "direction_is_clear_of_the_k_point_error": true, "field_that_turns_it_out_of_the_plane_T": 6.8, "spin_magnetisation_T": 1.12, "orbital_moments_μB": {"spins along c": {"Zr1": -0.029, "Zr2": -0.019, "Zr3": -0.014, "W": -0.172, "Fe1": 0.074, "Fe2": 0.046, "Fe3": 0.051, "Fe4": 0.039}, "spins along a": {"Zr1": -0.025, "Zr2": -0.019, "Zr3": -0.025, "W": -0.2, "Fe1": 0.049, "Fe2": 0.042, "Fe3": 0.051, "Fe4": 0.051}}}, "structure": {"cell": {"a": 4.957, "c": 24.326}, "sites": [["Zr", "3a", 0, 0, 0], ["Zr", "3a", 0, 0, 0.1275], ["Zr", "3a", 0, 0, 0.5065], ["W", "3a", 0, 0, 0.6288], ["Fe", "3a", 0, 0, 0.3147], ["Fe", "3a", 0, 0, 0.8156], ["Fe", "9b", 0.1671, 0.8329, 0.8997], ["Fe", "9b", 0.1675, 0.8325, 0.3975]], "relaxed_in": "r²SCAN", "starting_structure": "a calculated one from the Alexandria database"}, "ground_state": {"method": "r²SCAN", "program": "dft", "energy_above_hull_meV_per_atom": 84, "magnetic_order": "ferrimagnetic"}, "notes_on_the_results": {"notes": ["Spin–orbit coupling is added to the collinear state by second variation. In r²SCAN the spin moments within atomic spheres are Zr1 −0.37, Zr2 −0.73, Zr3 −0.54, W 0.25, Fe1 2.58, Fe2 2.46, Fe3 2.53, Fe4 2.54 μB. The magnetic atoms are taken to be those of Fe1, Fe2, Fe3 and Fe4.", "The spins lie in the plane at right angles to c. Along c they cost 0.41 meV per magnetic atom more, so K = −3.03 MJ/m³, to within about 0.09 from the k-points and how they are summed.", "In meV per magnetic atom, the energy along a less that along c is made of −0.383 from spin–orbit coupling in second variation with smearing, −0.024 from removing the smearing and −0.001 from the dipolar fields between the atoms (without a sample's shape). Half the change in each element's spin–orbit energy is Zr −0.033, W −0.299, Fe −0.022. That splits what two elements cause together equally between them, and would add up to the first part if second order were exact.", "Orbital moments are means over a site's atoms, projected on orthogonalised (Löwdin) atomic orbitals, in second variation, and positive where parallel to the atom's spin.", "As a magnet it has no easy axis, and so no magnetic hardness.", "The dipolar part is summed over the spin density of the run without spin–orbit coupling. It leaves out each atom's field on itself, taking an atom to be all the points that lie nearest to it.", "In its projected form, r²SCAN sees the spin density only along the direction that is being tested, so a tilt of the spins away from that direction has no exchange field. Symmetry lets the spins cant when they lie along some of these directions. The projected form leaves out the energy of that canting, which can exceed the whole anisotropy, and reverse its sign.", "The finest k-mesh has 6,912 points. The directions' energies are summed on it by tetrahedra, which have no smearing but converge more slowly with the k-mesh. The density, the spin and orbital moments and the elements' shares have a Gaussian smearing of 0.1 eV. The PAW data and the cutoff, of 561 eV, are the defaults of the DFT code."]}, "run_times": {"this_property": ["r²SCAN single point (12 atoms, 256 k-points, spin-polarised): 49 s on 8 vCPUs (Intel Xeon).", "NumPy and SciPy, dipolar sum over the spin density: 7 s on 8 vCPUs (Intel Xeon).", "r²SCAN single point with force-theorem magnetic anisotropy, continued from the converged state, 2 runs (12 atoms, 256 k-points, spin-polarised): 4.5 min (2,048-point k-mesh for the non-self-consistent bands) and 13 min (6,912-point k-mesh for the non-self-consistent bands) on 8 vCPUs (Intel Xeon).", "Together these used 2.5 vCPU-hours."]}}